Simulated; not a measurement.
{"material": "TaGe₂ on 6H-SiC(000-1)", "family": "contacts to silicon carbide", "design": {"semiconductor": "6H-SiC", "face": "(000-1)", "contact": "TaGe2"}, "name": "TaGe₂ on 6H-SiC(000-1)", "semiconductor": "6H-SiC", "semiconductor_face": "(000-1)", "contact": "TaGe2", "contact_structure": "CrSi₂ type", "contact_space_group": "P6_222", "spin": "none, so any magnetic order is left out", "terminating_element": null, "segregated_element": null, "method": "Periodic cells of alternating semiconductor and contact, each with two interfaces and its own orientation of the contact, which takes the strain. The learned potential PET-MAD chose each cell's endings and arrangement. Our DFT code then relaxed all but the semiconductor's middle in r²SCAN (PAW, 480 eV). A barrier joins r²SCAN's Fermi level to the bulk's HSE06 band edges through the electrostatic potential in that middle, with spin–orbit coupling in the valence edge. It is the named face's, and the interface energy is the mean of that face's and the opposite one's. The interface energy is against the bulk semiconductor and the strained contact, whose strain energy is the learned potential's, at the chemical potentials given, which are in the middle of any range that is left free, and against the pure element for any added atoms. That with no reservoir has each cell at the potentials that favour it least, of those that the two crystals allow. A relaxation has settled once its forces are under 0.12 eV/Å and the next step promises under 0.03 eV, or once they are under 0.35 eV/Å and two steps have gained under 0.03 eV.", "check_against_measurements": {"summary": "This method failed its comparison with measurements on such contacts. Against 8 published barriers of cleanly laid or reacted contacts on bare 6H-SiC, it was 0.39 eV off (root mean square), and 0.18 eV too high on average. Seven more, on oxygen-covered 3C-SiC, were 0.71 eV too low. Over all 15, the difference between two contacts was 0.51 eV off, which is worse than the 0.41 eV of predicting none, and had the right sign in only 12 of 23 pairs that differ by 0.2 eV or more. Most compounds, and interface energies, are unchecked. The calculated gaps are 0.11 to 0.14 eV under the measured ones in Hara's thesis (Kyoto University). So these values are this method's, and aren't known to be a real contact's.", "properties": {}}, "notes": ["on this polar face the barrier is rough, as the potential's slope in the semiconductor's middle is followed in a straight line to the face", "every interface is clean and at 0 K; the search lets the outer 3 to 4 Å of each crystal mix, which for a reactive metal can take up most or all of the contact, as that may be only 11 Å thick", "the search is short and can miss the lowest arrangement, and the barriers have no image lowering or band bending", "the k-mesh is shifted to leave out the zone's centre, so states at a band's very edge aren't sampled; a negative barrier means that the Fermi level lies in the band, and its size is rough", "VASP supplied the band edges' small steps from the k-mesh to the true extrema, and the spin–orbit shift", "the search could add or remove outer atoms, so the element that meets the contact needn't be the one that usually ends this face"], "electron_barrier_eV": 1.68, "hole_barrier_eV": 1.23, "hse06_band_gap_eV": 2.91, "interface_energy_J_per_m2": 2.33, "interface_energy_with_no_reservoir_J_per_m2": 2.38, "values_are": "means over the cells", "cells_without_a_result": 0, "barrier_standard_error_eV": 0.19, "barrier_standard_error_is": "from the 0.27 eV by which such a contact's cells usually scatter", "chemical_potentials_against_the_elements_eV": {"Si": -0.36, "C": -0.36, "Ta": -0.3, "Ge": -0.15}, "cells": [{"contact_face": "(0001)", "contact_strains_percent": [-5.4, -5.4], "area_angstrom2": 57.4, "formula": "C63Ge48Si63Ta22", "electron_barrier_eV": 1.63, "hole_barrier_eV": 1.28, "interface_energy_J_per_m2": 2.32, "rough_electron_barrier_at_the_opposite_face_eV": 1.05, "k_mesh": [4, 4, 1], "largest_force_eV_per_angstrom": 0.071, "relaxation_settled": true, "thickest_mixed_layer_angstrom": 0.0, "contact_atoms": 70, "contact_atoms_over_3.6_angstrom_from_the_semiconductors": 54, "structure_from_the_learned_potential": {"lattice_angstrom": [[-7.692, -2.664, 0.0], [-1.538, -7.993, 0.0], [-2.437, 0.288, 41.472]], "species": ["Ge", "Ge", "Ge", "Ge", "Ge", "Ta", "Ge", "Ta", "Ta", "Ta", "Ta", "Ge", "Ge", "Ge", "Ta", "Ge", "Ge", "Ge", "Si", "Si", "Si", "Si", "Si", "Si", "Si", "C", "C", "C", "C", "C", "C", "C", "Si", "Si", "Si", "Si", "Si", "Si", "Si", "C", "C", "C", "C", "C", "C", "C", "Si", "Si", "Si", "Si", "Si", "Si", "Si", "C", "C", "C", "C", "C", "C", "C", "Si", "Si", "Si", "Si", "Si", "Si", "Si", "C", "C", "C", "C", "C", "C", "C", "Si", "Si", "Si", "Si", "Si", "Si", "Si", "C", "C", "C", "C", "C", "C", "C", "Si", "Si", "Si", "Si", "Si", "Si", "Si", "C", "C", "C", "C", "C", "C", "C", "Si", "Si", "Si", "Si", "Si", "Si", "Si", "C", "C", "C", "C", "C", "C", "C", "Si", "Si", "Si", "Si", "Si", "Si", "Si", "C", "C", "C", "C", "C", "C", "C", "Si", "Si", "Si", "Si", "Si", "Si", "Si", "C", "C", "C", "C", "C", "C", "C", "Ge", "Ge", "Ge", "Ge", "Ge", "Ge", "Ta", "Ta", "Ta", "Ta", "Ge", "Ge", "Ge", "Ge", "Ge", "Ge", "Ge", "Ge", "Ge", "Ge", "Ge", "Ge", "Ta", "Ta", "Ta", "Ta", "Ta", "Ta", "Ge", "Ge", "Ge", "Ge", "Ge", "Ge", "Ge", "Ge", "Ge", "Ge", "Ge", "Ge", "Ta", "Ta", "Ta", "Ge", "Ge", "Ge", "Ge", "Ge", "Ge", "Ta", "Ta", "Ta"], "cartesian_positions_angstrom": [[-1.687, -2.146, -15.226], [-2.723, -7.358, -15.219], [-7.818, -9.22, -15.14], [-7.344, -6.503, -15.11], [-4.29, -2.973, -15.094], [-6.817, -3.855, -15.183], [-4.743, -5.638, -15.048], [-5.276, -8.304, -15.132], [-2.207, -4.752, -15.101], [-1.452, -0.77, -13.1], [-7.588, -7.847, -12.862], [-7.092, -5.2, -12.803], [-6.606, -2.545, -12.805], [-4.018, -1.645, -12.778], [-4.548, -4.312, -12.661], [-4.999, -6.997, -12.733], [-1.959, -3.361, -12.752], [-2.455, -6.128, -12.727], [-1.532, -0.883, -10.493], [-6.192, -3.546, -10.416], [-7.685, -6.292, -10.393], [-6.181, -8.857, -10.394], [-3.037, -3.531, -10.379], [-4.615, -6.256, -10.36], [-1.53, -6.158, -10.362], [-4.615, -4.439, -9.87], [-7.7, -4.472, -9.802], [-7.705, -9.771, -9.767], [-3.079, -1.757, -9.783], [-3.061, -7.102, -9.768], [-6.144, -7.109, -9.713], [-1.545, -4.426, -9.695], [-7.695, -4.447, -7.897], [-4.616, -4.436, -7.896], [-3.075, -1.767, -7.887], [-7.697, -9.772, -7.867], [-3.072, -7.105, -7.876], [-6.147, -7.106, -7.838], [-1.54, -4.432, -7.83], [-4.613, -2.666, -7.269], [-6.149, -5.319, -7.261], [-7.692, -2.671, -7.258], [-3.088, -5.326, -7.253], [-1.539, -2.653, -7.246], [-4.607, -7.994, -7.243], [-7.691, -7.996, -7.235], [-7.69, -7.996, -5.342], [-6.151, -5.323, -5.354], [-4.613, -2.666, -5.358], [-4.611, -7.994, -5.348], [-3.082, -5.328, -5.35], [-1.537, -2.659, -5.35], [0.001, -0.002, -5.356], [-1.54, -4.44, -4.723], [-7.69, -4.44, -4.721], [-7.69, -9.774, -4.723], [-6.151, -7.102, -4.723], [-4.616, -4.438, -4.721], [-3.078, -1.777, -4.722], [-3.074, -7.105, -4.722], [-1.538, -4.441, -2.831], [-7.692, -4.441, -2.831], [-7.692, -9.77, -2.831], [-6.153, -7.105, -2.831], [-4.615, -4.441, -2.831], [-3.077, -1.776, -2.831], [-3.077, -7.105, -2.831], [-3.077, -3.553, -2.204], [-1.538, -0.888, -2.204], [-1.538, -6.217, -2.204], [-7.692, -6.217, -2.204], [-6.153, -3.553, -2.204], [-6.153, -8.882, -2.204], [-4.615, -6.217, -2.204], [-3.077, -3.553, -0.317], [-1.538, -0.888, -0.317], [-1.538, -6.217, -0.317], [-7.692, -6.217, -0.317], [-6.153, -3.553, -0.317], [-6.153, -8.882, -0.317], [-4.615, -6.217, -0.317], [-7.692, -7.993, 0.307], [-6.153, -5.329, 0.307], [-4.615, -2.664, 0.307], [-4.615, -7.993, 0.307], [-3.077, -5.329, 0.307], [-1.538, -2.664, 0.307], [0.0, 0.0, 0.307], [-7.692, -7.993, 2.2], [-6.153, -5.329, 2.2], [-4.615, -2.664, 2.2], [-4.615, -7.993, 2.2], [-3.077, -5.329, 2.2], [-1.538, -2.664, 2.2], [0.0, 0.0, 2.2], [-3.077, -3.553, 2.831], [-1.538, -0.888, 2.831], [-1.538, -6.217, 2.831], [-7.692, -6.217, 2.831], [-6.153, -3.553, 2.831], [-6.153, -8.882, 2.831], [-4.615, -6.217, 2.831], [-3.077, -3.556, 4.72], [-1.537, -0.89, 4.72], [-1.538, -6.219, 4.721], [-7.692, -6.218, 4.722], [-6.153, -3.554, 4.722], [-6.155, -8.884, 4.722], [-4.615, -6.221, 4.722], [-1.538, -4.444, 5.349], [-7.691, -4.441, 5.348], [-7.694, -9.771, 5.353], [-6.156, -7.109, 5.349], [-4.614, -4.445, 5.345], [-3.076, -1.779, 5.341], [-3.073, -7.107, 5.348], [-3.077, -1.778, 7.229], [-7.69, -4.443, 7.24], [-4.614, -4.447, 7.236], [-1.537, -4.446, 7.241], [-6.158, -7.11, 7.242], [-3.071, -7.107, 7.241], [-7.698, -9.773, 7.248], [-1.538, -2.667, 7.854], [-6.154, -5.334, 7.855], [-4.61, -7.994, 7.846], [-4.617, -2.668, 7.846], [-3.074, -5.331, 7.865], [-7.698, -7.999, 7.885], [-1.54, -8.002, 7.889], [-1.539, -2.657, 9.746], [-4.609, -7.998, 9.738], [-6.13, -5.33, 9.756], [-4.615, -2.688, 9.741], [-3.09, -5.314, 9.776], [-7.699, -7.998, 9.803], [-7.693, -2.679, 9.808], [-3.086, -1.761, 10.322], [-6.141, -7.129, 10.334], [-7.686, -4.467, 10.382], [-1.549, -4.427, 10.385], [-4.617, -4.441, 10.39], [-3.069, -7.108, 10.378], [-7.694, -9.777, 10.385], [-3.249, -1.964, 12.323], [-5.983, -6.942, 12.328], [-1.746, -4.064, 12.381], [-7.503, -4.853, 12.382], [-3.375, -6.751, 12.342], [-5.878, -2.172, 12.345], [-4.632, -4.455, 12.645], [-5.409, -8.456, 14.684], [-2.329, -4.885, 14.858], [-6.948, -4.039, 14.873], [-2.777, -7.653, 14.568], [-8.035, -9.264, 14.562], [-1.814, -2.229, 14.854], [-7.462, -6.693, 14.862], [-4.891, -5.834, 14.862], [-4.384, -3.085, 14.863], [-1.302, -5.839, 17.097], [-2.849, -1.355, 17.081], [-5.925, -4.952, 17.118], [-6.431, -7.57, 17.083], [-0.289, -0.421, 17.1], [-3.352, -3.973, 17.114], [-5.414, -2.236, 17.12], [-0.796, -3.131, 17.196], [-3.87, -6.688, 17.119], [-7.716, -8.011, 19.418], [-1.565, -0.91, 19.419], [-4.641, -4.461, 19.404], [-2.112, -3.56, 19.435], [-5.173, -7.112, 19.417], [-6.72, -2.672, 19.402], [-4.108, -1.814, 19.418], [-7.169, -5.366, 19.434], [-2.562, -6.251, 19.405], [-7.998, -9.356, 21.708], [-1.841, -2.255, 21.721], [-4.922, -5.801, 21.714], [-7.434, -6.667, 21.726], [-2.814, -7.56, 21.713], [-4.354, -3.123, 21.717], [-2.33, -4.906, 21.724], [-5.409, -8.457, 21.731], [-6.945, -4.016, 21.716], [-1.309, -5.826, 24.03], [-2.856, -1.384, 24.014], [-5.93, -4.928, 24.039], [-6.435, -7.537, 24.027], [-0.268, -0.436, 24.015], [-3.353, -4.0, 24.037], [-5.416, -2.246, 24.003], [-0.796, -3.128, 24.039], [-3.868, -6.681, 24.001]]}, "structure_relaxed_in_r2scan": {"lattice_angstrom": [[-7.692, -2.664, 0.0], [-1.538, -7.993, 0.0], [-2.449, 0.302, 41.543]], "species": ["Ge", "Ge", "Ge", "Ge", "Ge", "Ta", "Ge", "Ta", "Ta", "Ta", "Ta", "Ge", "Ge", "Ge", "Ta", "Ge", "Ge", "Ge", "Si", "Si", "Si", "Si", "Si", "Si", "Si", "C", "C", "C", "C", "C", "C", "C", "Si", "Si", "Si", "Si", "Si", "Si", "Si", "C", "C", "C", "C", "C", "C", "C", "Si", "Si", "Si", "Si", "Si", "Si", "Si", "C", "C", "C", "C", "C", "C", "C", "Si", "Si", "Si", "Si", "Si", "Si", "Si", "C", "C", "C", "C", "C", "C", "C", "Si", "Si", "Si", "Si", "Si", "Si", "Si", "C", "C", "C", "C", "C", "C", "C", "Si", "Si", "Si", "Si", "Si", "Si", "Si", "C", "C", "C", "C", "C", "C", "C", "Si", "Si", "Si", "Si", "Si", "Si", "Si", "C", "C", "C", "C", "C", "C", "C", "Si", "Si", "Si", "Si", "Si", "Si", "Si", "C", "C", "C", "C", "C", "C", "C", "Si", "Si", "Si", "Si", "Si", "Si", "Si", "C", "C", "C", "C", "C", "C", "C", "Ge", "Ge", "Ge", "Ge", "Ge", "Ge", "Ta", "Ta", "Ta", "Ta", "Ge", "Ge", "Ge", "Ge", "Ge", "Ge", "Ge", "Ge", "Ge", "Ge", "Ge", "Ge", "Ta", "Ta", "Ta", "Ta", "Ta", "Ta", "Ge", "Ge", "Ge", "Ge", "Ge", "Ge", "Ge", "Ge", "Ge", "Ge", "Ge", "Ge", "Ta", "Ta", "Ta", "Ge", "Ge", "Ge", "Ge", "Ge", "Ge", "Ta", "Ta", "Ta"], "cartesian_positions_angstrom": [[-1.654, -2.154, -15.252], [-2.694, -7.363, -15.243], [-7.787, -9.224, -15.151], [-7.317, -6.482, -15.133], [-4.264, -2.965, -15.089], [-6.789, -3.847, -15.281], [-4.711, -5.646, -15.016], [-5.25, -8.316, -15.187], [-2.172, -4.755, -15.118], [-1.441, -0.772, -13.132], [-7.537, -7.818, -12.895], [-7.022, -5.191, -12.862], [-6.624, -2.582, -12.843], [-3.983, -1.646, -12.792], [-4.506, -4.315, -12.596], [-4.963, -7.065, -12.658], [-1.901, -3.346, -12.729], [-2.43, -6.079, -12.708], [-1.521, -0.876, -10.518], [-6.186, -3.537, -10.422], [-7.688, -6.329, -10.415], [-6.189, -8.838, -10.408], [-3.018, -3.521, -10.366], [-4.615, -6.257, -10.338], [-1.541, -6.141, -10.369], [-4.608, -4.432, -9.867], [-7.686, -4.485, -9.82], [-7.709, -9.763, -9.774], [-3.083, -1.746, -9.79], [-3.056, -7.096, -9.76], [-6.138, -7.104, -9.681], [-1.547, -4.426, -9.669], [-7.691, -4.453, -7.911], [-4.612, -4.438, -7.884], [-3.071, -1.765, -7.894], [-7.696, -9.771, -7.871], [-3.072, -7.108, -7.875], [-6.146, -7.102, -7.825], [-1.543, -4.435, -7.822], [-4.61, -2.666, -7.27], [-6.148, -5.314, -7.25], [-7.69, -2.674, -7.262], [-3.089, -5.33, -7.242], [-1.536, -2.653, -7.246], [-4.606, -7.995, -7.236], [-7.692, -7.998, -7.226], [-7.692, -7.997, -5.34], [-6.153, -5.321, -5.35], [-4.614, -2.664, -5.359], [-4.609, -7.994, -5.346], [-3.084, -5.328, -5.346], [-1.539, -2.655, -5.352], [0.001, -0.005, -5.359], [-1.541, -4.437, -4.723], [-7.692, -4.441, -4.72], [-7.691, -9.774, -4.723], [-6.151, -7.102, -4.722], [-4.616, -4.437, -4.721], [-3.08, -1.776, -4.721], [-3.071, -7.105, -4.721], [-1.538, -4.441, -2.831], [-7.692, -4.441, -2.831], [-7.692, -9.77, -2.831], [-6.153, -7.105, -2.831], [-4.615, -4.441, -2.831], [-3.077, -1.776, -2.831], [-3.077, -7.105, -2.831], [-3.077, -3.553, -2.204], [-1.538, -0.888, -2.204], [-1.538, -6.217, -2.204], [-7.692, -6.217, -2.204], [-6.153, -3.553, -2.204], [-6.153, -8.882, -2.204], [-4.615, -6.217, -2.204], [-3.077, -3.553, -0.317], [-1.538, -0.888, -0.317], [-1.538, -6.217, -0.317], [-7.692, -6.217, -0.317], [-6.153, -3.553, -0.317], [-6.153, -8.882, -0.317], [-4.615, -6.217, -0.317], [-7.692, -7.993, 0.307], [-6.153, -5.329, 0.307], [-4.615, -2.664, 0.307], [-4.615, -7.993, 0.307], [-3.077, -5.329, 0.307], [-1.538, -2.664, 0.307], [0.0, 0.0, 0.307], [-7.692, -7.993, 2.2], [-6.153, -5.329, 2.2], [-4.615, -2.664, 2.2], [-4.615, -7.993, 2.2], [-3.077, -5.329, 2.2], [-1.538, -2.664, 2.2], [0.0, 0.0, 2.2], [-3.077, -3.553, 2.831], [-1.538, -0.888, 2.831], [-1.538, -6.217, 2.831], [-7.692, -6.217, 2.831], [-6.153, -3.553, 2.831], [-6.153, -8.882, 2.831], [-4.615, -6.217, 2.831], [-3.076, -3.553, 4.72], [-1.538, -0.889, 4.72], [-1.54, -6.218, 4.72], [-7.695, -6.215, 4.722], [-6.153, -3.55, 4.721], [-6.157, -8.882, 4.721], [-4.619, -6.221, 4.722], [-1.539, -4.444, 5.349], [-7.691, -4.438, 5.346], [-7.697, -9.768, 5.351], [-6.161, -7.108, 5.348], [-4.615, -4.444, 5.338], [-3.078, -1.776, 5.341], [-3.076, -7.106, 5.343], [-3.078, -1.778, 7.228], [-7.692, -4.437, 7.237], [-4.616, -4.443, 7.226], [-1.541, -4.444, 7.241], [-6.16, -7.104, 7.24], [-3.078, -7.107, 7.235], [-7.7, -9.771, 7.246], [-1.539, -2.664, 7.852], [-6.154, -5.326, 7.844], [-4.616, -7.994, 7.844], [-4.62, -2.665, 7.842], [-3.08, -5.334, 7.855], [-7.699, -7.996, 7.878], [-1.545, -7.996, 7.884], [-1.542, -2.659, 9.741], [-4.623, -8.001, 9.732], [-6.13, -5.32, 9.74], [-4.621, -2.691, 9.735], [-3.105, -5.308, 9.76], [-7.708, -7.986, 9.796], [-7.697, -2.677, 9.802], [-3.093, -1.766, 10.322], [-6.145, -7.114, 10.33], [-7.683, -4.462, 10.379], [-1.566, -4.428, 10.381], [-4.625, -4.435, 10.4], [-3.08, -7.108, 10.37], [-7.699, -9.768, 10.385], [-3.232, -1.964, 12.294], [-5.998, -6.918, 12.299], [-1.748, -4.076, 12.364], [-7.52, -4.83, 12.361], [-3.355, -6.752, 12.322], [-5.896, -2.15, 12.338], [-4.62, -4.441, 12.672], [-5.389, -8.439, 14.492], [-2.326, -4.878, 14.844], [-6.912, -4.001, 14.828], [-2.772, -7.648, 14.553], [-8.007, -9.223, 14.566], [-1.766, -2.232, 14.835], [-7.473, -6.649, 14.83], [-4.883, -5.827, 14.854], [-4.352, -3.057, 14.854], [-1.286, -5.801, 17.111], [-2.835, -1.326, 17.064], [-5.922, -4.93, 17.112], [-6.408, -7.559, 17.06], [-0.264, -0.424, 17.108], [-3.322, -3.956, 17.116], [-5.404, -2.204, 17.101], [-0.776, -3.111, 17.241], [-3.839, -6.681, 17.106], [-7.704, -7.992, 19.452], [-1.539, -0.901, 19.458], [-4.621, -4.448, 19.427], [-2.101, -3.534, 19.458], [-5.159, -7.096, 19.418], [-6.699, -2.646, 19.4], [-4.086, -1.794, 19.421], [-7.141, -5.361, 19.454], [-2.545, -6.241, 19.406], [-7.985, -9.341, 21.729], [-1.825, -2.241, 21.744], [-4.904, -5.786, 21.73], [-7.416, -6.656, 21.742], [-2.803, -7.54, 21.73], [-4.35, -3.104, 21.723], [-2.316, -4.896, 21.747], [-5.394, -8.441, 21.754], [-6.932, -3.999, 21.735], [-1.304, -5.806, 24.069], [-2.85, -1.371, 24.037], [-5.923, -4.895, 24.097], [-6.406, -7.522, 24.067], [-0.235, -0.426, 24.046], [-3.338, -3.995, 24.084], [-5.402, -2.228, 24.016], [-0.763, -3.112, 24.051], [-3.852, -6.663, 24.022]]}}, {"contact_face": "(0001)", "contact_strains_percent": [-5.4, -5.4], "area_angstrom2": 57.4, "formula": "C63Ge47Si63Ta23", "electron_barrier_eV": 1.73, "hole_barrier_eV": 1.18, "interface_energy_J_per_m2": 2.34, "rough_electron_barrier_at_the_opposite_face_eV": 1.09, "k_mesh": [4, 4, 1], "largest_force_eV_per_angstrom": 0.153, "relaxation_settled": true, "thickest_mixed_layer_angstrom": 0.0, "contact_atoms": 70, "contact_atoms_over_3.6_angstrom_from_the_semiconductors": 54, "structure_from_the_learned_potential": {"lattice_angstrom": [[6.153, 5.329, 0.0], [-7.692, 2.664, 0.0], [-1.88, 3.057, 41.495]], "species": ["Ge", "Ge", "Ge", "Ge", "Ge", "Ta", "Ge", "Ta", "Ta", "Ta", "Ta", "Ge", "Ge", "Ge", "Ta", "Ge", "Ge", "Ge", "Si", "Si", "Si", "Si", "Si", "Si", "Si", "C", "C", "C", "C", "C", "C", "C", "Si", "Si", "Si", "Si", "Si", "Si", "Si", "C", "C", "C", "C", "C", "C", "C", "Si", "Si", "Si", "Si", "Si", "Si", "Si", "C", "C", "C", "C", "C", "C", "C", "Si", "Si", "Si", "Si", "Si", "Si", "Si", "C", "C", "C", "C", "C", "C", "C", "Si", "Si", "Si", "Si", "Si", "Si", "Si", "C", "C", "C", "C", "C", "C", "C", "Si", "Si", "Si", "Si", "Si", "Si", "Si", "C", "C", "C", "C", "C", "C", "C", "Si", "Si", "Si", "Si", "Si", "Si", "Si", "C", "C", "C", "C", "C", "C", "C", "Si", "Si", "Si", "Si", "Si", "Si", "Si", "C", "C", "C", "C", "C", "C", "C", "Si", "Si", "Si", "Si", "Si", "Si", "Si", "C", "C", "C", "C", "C", "C", "C", "Ge", "Ge", "Ge", "Ge", "Ge", "Ta", "Ta", "Ta", "Ta", "Ge", "Ta", "Ge", "Ge", "Ge", "Ge", "Ge", "Ge", "Ge", "Ge", "Ta", "Ta", "Ta", "Ge", "Ge", "Ge", "Ge", "Ge", "Ge", "Ta", "Ta", "Ta", "Ge", "Ge", "Ge", "Ge", "Ge", "Ge", "Ge", "Ge", "Ge", "Ta", "Ta", "Ta", "Ge", "Ge", "Ge", "Ta", "Ta", "Ta", "Ge", "Ge", "Ge"], "cartesian_positions_angstrom": [[0.209, 0.532, -15.222], [-0.36, 3.298, -15.222], [-2.878, 4.126, -15.138], [4.241, 4.16, -15.115], [-4.969, 2.353, -15.089], [-2.394, 1.48, -15.184], [1.746, 5.037, -15.056], [2.224, 2.366, -15.13], [-0.844, 5.912, -15.104], [-0.071, 1.903, -13.099], [-3.156, 5.486, -12.864], [4.045, 5.469, -12.8], [-2.604, 2.796, -12.807], [-5.19, 3.696, -12.772], [1.485, 6.356, -12.661], [1.94, 3.671, -12.738], [-1.099, 7.3, -12.756], [-0.59, 4.543, -12.733], [-0.007, 1.782, -10.492], [-3.037, 1.783, -10.415], [4.607, 4.369, -10.392], [-4.59, 4.459, -10.388], [-0.039, 7.124, -10.38], [1.539, 4.4, -10.363], [-1.551, 4.502, -10.369], [1.54, 6.216, -9.872], [-1.532, 0.857, -9.801], [-3.064, 3.55, -9.766], [-6.154, 3.569, -9.781], [-0.017, 3.558, -9.772], [3.068, 3.547, -9.715], [-1.533, 6.233, -9.698], [-1.534, 0.882, -7.897], [-6.155, 3.562, -7.886], [1.54, 6.222, -7.896], [-3.07, 3.55, -7.867], [-0.005, 3.555, -7.878], [3.071, 3.551, -7.839], [-1.535, 6.226, -7.832], [-4.616, 2.662, -7.269], [3.073, 5.338, -7.263], [-1.536, 2.658, -7.258], [0.013, 5.333, -7.254], [0.002, 0.011, -7.246], [1.53, 2.664, -7.244], [-3.076, 5.325, -7.236], [-4.615, 2.663, -5.357], [-3.076, 5.327, -5.343], [-1.537, 2.662, -5.356], [0.007, 5.33, -5.35], [0.001, 0.006, -5.35], [1.536, 2.664, -5.349], [3.077, 5.335, -5.355], [-6.15, 3.552, -4.722], [3.076, 3.556, -4.724], [-3.077, 3.549, -4.724], [-1.535, 6.219, -4.724], [-1.539, 0.889, -4.722], [-0.002, 3.553, -4.722], [1.541, 6.219, -4.722], [-6.153, 3.553, -2.831], [3.077, 3.553, -2.831], [-3.077, 3.553, -2.831], [-1.538, 6.217, -2.831], [-1.538, 0.888, -2.831], [0.0, 3.553, -2.831], [1.538, 6.217, -2.831], [0.0, 1.776, -2.204], [1.538, 4.441, -2.204], [-4.615, 4.441, -2.204], [4.615, 4.441, -2.204], [-3.077, 1.776, -2.204], [-1.538, 4.441, -2.204], [0.0, 7.105, -2.204], [0.0, 1.776, -0.317], [1.538, 4.441, -0.317], [-4.615, 4.441, -0.317], [4.615, 4.441, -0.317], [-3.077, 1.776, -0.317], [-1.538, 4.441, -0.317], [0.0, 7.105, -0.317], [-4.615, 2.664, 0.307], [-3.077, 5.329, 0.307], [-1.538, 2.664, 0.307], [0.0, 5.329, 0.307], [0.0, 0.0, 0.307], [1.538, 2.664, 0.307], [3.077, 5.329, 0.307], [-4.615, 2.664, 2.2], [-3.077, 5.329, 2.2], [-1.538, 2.664, 2.2], [0.0, 5.329, 2.2], [0.0, 0.0, 2.2], [1.538, 2.664, 2.2], [3.077, 5.329, 2.2], [0.0, 1.776, 2.831], [1.538, 4.441, 2.831], [-4.615, 4.441, 2.831], [4.615, 4.441, 2.831], [-3.077, 1.776, 2.831], [-1.538, 4.441, 2.831], [0.0, 7.105, 2.831], [-0.0, 1.777, 4.722], [1.537, 4.438, 4.722], [-4.613, 4.438, 4.721], [4.616, 4.438, 4.723], [-3.078, 1.773, 4.722], [-1.538, 4.437, 4.723], [-0.001, 7.105, 4.721], [-6.153, 3.553, 5.346], [3.075, 3.548, 5.346], [-3.076, 3.547, 5.348], [-1.536, 6.213, 5.348], [-1.537, 0.887, 5.343], [0.0, 3.552, 5.353], [1.534, 6.215, 5.346], [-6.155, 3.55, 7.238], [-3.073, 3.546, 7.242], [1.531, 6.213, 7.239], [-1.533, 6.21, 7.242], [3.072, 3.546, 7.237], [-1.536, 0.891, 7.237], [-0.001, 3.55, 7.252], [-4.618, 2.661, 7.864], [-7.691, 2.658, 7.852], [-3.076, 5.326, 7.851], [3.074, 5.328, 7.834], [-1.534, 2.664, 7.869], [0.003, 5.323, 7.891], [1.533, 2.658, 7.875], [-4.615, 2.67, 9.762], [6.132, 5.324, 9.751], [-3.078, 5.32, 9.747], [3.097, 5.336, 9.727], [-1.524, 2.646, 9.79], [0.001, 5.309, 9.816], [1.52, 2.671, 9.788], [-3.083, 3.559, 10.337], [-1.541, 6.205, 10.358], [-6.154, 3.543, 10.363], [1.549, 6.221, 10.364], [-1.544, 0.869, 10.366], [3.072, 3.55, 10.308], [0.0, 3.55, 10.457], [-2.883, 3.294, 12.342], [-1.75, 6.409, 12.364], [1.95, 6.235, 12.351], [-6.513, 3.564, 12.323], [3.158, 3.91, 12.278], [-1.461, 0.884, 12.603], [-0.206, 3.304, 12.629], [-1.915, 4.953, 14.744], [2.654, 5.894, 14.964], [3.18, 3.122, 14.676], [1.09, 1.405, 14.888], [-1.48, 2.312, 14.827], [-4.085, 3.236, 14.725], [0.114, 6.753, 14.704], [5.192, 4.908, 14.885], [0.704, 4.136, 14.872], [-0.675, 4.517, 17.083], [-5.27, 3.622, 17.137], [3.954, 5.368, 17.158], [-1.203, 7.207, 17.181], [1.892, 3.637, 17.157], [-2.726, 2.754, 17.14], [1.326, 6.364, 17.141], [-3.246, 5.428, 17.086], [-0.182, 1.908, 17.143], [-2.25, 6.299, 19.44], [0.829, 2.762, 19.436], [-3.782, 1.865, 19.426], [0.343, 5.416, 19.432], [-4.266, 4.529, 19.449], [-1.193, 0.977, 19.437], [2.939, 4.522, 19.445], [-1.676, 3.638, 19.439], [-6.287, 2.754, 19.443], [0.585, 4.065, 21.736], [-4.031, 3.177, 21.738], [5.2, 4.956, 21.734], [0.116, 6.768, 21.734], [3.189, 3.22, 21.744], [-1.423, 2.33, 21.74], [2.654, 5.863, 21.743], [-1.958, 4.976, 21.755], [1.118, 1.425, 21.736], [-0.662, 4.499, 24.049], [-5.294, 3.605, 24.038], [3.94, 5.397, 24.054], [-1.187, 7.201, 24.027], [1.886, 3.64, 24.044], [-2.732, 2.747, 24.034], [1.364, 6.337, 24.055], [-3.242, 5.447, 24.038], [-0.164, 1.886, 24.057]]}, "structure_relaxed_in_r2scan": {"lattice_angstrom": [[6.153, 5.329, 0.0], [-7.692, 2.664, 0.0], [-1.947, 3.101, 41.553]], "species": ["Ge", "Ge", "Ge", "Ge", "Ge", "Ta", "Ge", "Ta", "Ta", "Ta", "Ta", "Ge", "Ge", "Ge", "Ta", "Ge", "Ge", "Ge", "Si", "Si", "Si", "Si", "Si", "Si", "Si", "C", "C", "C", "C", "C", "C", "C", "Si", "Si", "Si", "Si", "Si", "Si", "Si", "C", "C", "C", "C", "C", "C", "C", "Si", "Si", "Si", "Si", "Si", "Si", "Si", "C", "C", "C", "C", "C", "C", "C", "Si", "Si", "Si", "Si", "Si", "Si", "Si", "C", "C", "C", "C", "C", "C", "C", "Si", "Si", "Si", "Si", "Si", "Si", "Si", "C", "C", "C", "C", "C", "C", "C", "Si", "Si", "Si", "Si", "Si", "Si", "Si", "C", "C", "C", "C", "C", "C", "C", "Si", "Si", "Si", "Si", "Si", "Si", "Si", "C", "C", "C", "C", "C", "C", "C", "Si", "Si", "Si", "Si", "Si", "Si", "Si", "C", "C", "C", "C", "C", "C", "C", "Si", "Si", "Si", "Si", "Si", "Si", "Si", "C", "C", "C", "C", "C", "C", "C", "Ge", "Ge", "Ge", "Ge", "Ge", "Ta", "Ta", "Ta", "Ta", "Ge", "Ta", "Ge", "Ge", "Ge", "Ge", "Ge", "Ge", "Ge", "Ge", "Ta", "Ta", "Ta", "Ge", "Ge", "Ge", "Ge", "Ge", "Ge", "Ta", "Ta", "Ta", "Ge", "Ge", "Ge", "Ge", "Ge", "Ge", "Ge", "Ge", "Ge", "Ta", "Ta", "Ta", "Ge", "Ge", "Ge", "Ta", "Ta", "Ta", "Ge", "Ge", "Ge"], "cartesian_positions_angstrom": [[0.183, 0.443, -15.26], [-0.37, 3.195, -15.254], [-2.909, 4.026, -15.167], [4.216, 4.061, -15.11], [-4.982, 2.24, -15.127], [-2.415, 1.374, -15.236], [1.704, 4.929, -15.021], [2.207, 2.253, -15.236], [-0.865, 5.813, -15.116], [-0.085, 1.806, -13.128], [-3.203, 5.366, -12.874], [4.009, 5.395, -12.802], [-2.604, 2.675, -12.828], [-5.213, 3.588, -12.844], [1.477, 6.245, -12.519], [1.921, 3.479, -12.708], [-1.128, 7.197, -12.762], [-0.62, 4.458, -12.723], [-0.016, 1.791, -10.52], [-3.025, 1.792, -10.403], [4.603, 4.339, -10.404], [-4.569, 4.494, -10.419], [-0.056, 7.138, -10.375], [1.536, 4.416, -10.357], [-1.548, 4.51, -10.38], [1.536, 6.238, -9.87], [-1.53, 0.847, -9.796], [-3.061, 3.558, -9.761], [-6.142, 3.585, -9.805], [-0.02, 3.566, -9.77], [3.055, 3.564, -9.69], [-1.529, 6.233, -9.677], [-1.535, 0.874, -7.897], [-6.154, 3.562, -7.901], [1.54, 6.222, -7.886], [-3.072, 3.55, -7.867], [-0.001, 3.553, -7.884], [3.066, 3.556, -7.832], [-1.534, 6.225, -7.826], [-4.619, 2.664, -7.266], [3.072, 5.34, -7.249], [-1.534, 2.657, -7.261], [0.014, 5.33, -7.249], [0.005, 0.011, -7.243], [1.529, 2.66, -7.241], [-3.079, 5.326, -7.233], [-4.615, 2.661, -5.356], [-3.077, 5.327, -5.346], [-1.54, 2.661, -5.359], [0.007, 5.326, -5.35], [0.002, 0.004, -5.35], [1.534, 2.66, -5.349], [3.074, 5.336, -5.349], [-6.149, 3.551, -4.721], [3.076, 3.554, -4.723], [-3.077, 3.552, -4.723], [-1.535, 6.216, -4.724], [-1.537, 0.888, -4.722], [-0.003, 3.55, -4.722], [1.537, 6.218, -4.72], [-6.153, 3.553, -2.831], [3.077, 3.553, -2.831], [-3.077, 3.553, -2.831], [-1.538, 6.217, -2.831], [-1.538, 0.888, -2.831], [0.0, 3.553, -2.831], [1.538, 6.217, -2.831], [0.0, 1.776, -2.204], [1.538, 4.441, -2.204], [-4.615, 4.441, -2.204], [4.615, 4.441, -2.204], [-3.077, 1.776, -2.204], [-1.538, 4.441, -2.204], [0.0, 7.105, -2.204], [0.0, 1.776, -0.317], [1.538, 4.441, -0.317], [-4.615, 4.441, -0.317], [4.615, 4.441, -0.317], [-3.077, 1.776, -0.317], [-1.538, 4.441, -0.317], [0.0, 7.105, -0.317], [-4.615, 2.664, 0.307], [-3.077, 5.329, 0.307], [-1.538, 2.664, 0.307], [0.0, 5.329, 0.307], [0.0, 0.0, 0.307], [1.538, 2.664, 0.307], [3.077, 5.329, 0.307], [-4.615, 2.664, 2.2], [-3.077, 5.329, 2.2], [-1.538, 2.664, 2.2], [0.0, 5.329, 2.2], [0.0, 0.0, 2.2], [1.538, 2.664, 2.2], [3.077, 5.329, 2.2], [0.0, 1.776, 2.831], [1.538, 4.441, 2.831], [-4.615, 4.441, 2.831], [4.615, 4.441, 2.831], [-3.077, 1.776, 2.831], [-1.538, 4.441, 2.831], [0.0, 7.105, 2.831], [0.002, 1.778, 4.721], [1.538, 4.442, 4.721], [-4.617, 4.439, 4.72], [4.615, 4.438, 4.723], [-3.076, 1.773, 4.721], [-1.539, 4.437, 4.723], [-0.002, 7.102, 4.721], [-6.154, 3.551, 5.344], [3.074, 3.549, 5.343], [-3.079, 3.55, 5.345], [-1.537, 6.211, 5.349], [-1.536, 0.887, 5.342], [0.003, 3.554, 5.351], [1.536, 6.218, 5.348], [-6.158, 3.558, 7.236], [-3.073, 3.55, 7.236], [1.537, 6.21, 7.237], [-1.534, 6.21, 7.241], [3.071, 3.55, 7.234], [-1.536, 0.89, 7.231], [0.005, 3.549, 7.248], [-4.621, 2.664, 7.843], [-7.691, 2.659, 7.844], [-3.083, 5.332, 7.851], [3.078, 5.324, 7.845], [-1.533, 2.664, 7.859], [0.007, 5.322, 7.88], [1.541, 2.662, 7.89], [-4.616, 2.67, 9.73], [6.134, 5.332, 9.736], [-3.072, 5.326, 9.742], [3.095, 5.347, 9.736], [-1.518, 2.648, 9.77], [0.009, 5.308, 9.799], [1.523, 2.669, 9.812], [-3.079, 3.564, 10.304], [-1.533, 6.205, 10.339], [-6.153, 3.538, 10.366], [1.556, 6.229, 10.358], [-1.537, 0.873, 10.374], [3.071, 3.564, 10.369], [0.0, 3.551, 10.462], [-2.916, 3.268, 12.268], [-1.584, 6.405, 12.324], [1.838, 6.466, 12.338], [-6.452, 3.37, 12.335], [3.409, 3.905, 12.307], [-1.472, 0.884, 12.608], [-0.292, 3.251, 12.607], [-1.997, 4.895, 14.604], [2.578, 5.815, 14.858], [3.089, 3.04, 14.612], [1.013, 1.376, 14.876], [-1.588, 2.273, 14.809], [-4.156, 3.161, 14.737], [0.018, 6.719, 14.81], [5.137, 4.869, 14.871], [0.638, 4.098, 14.79], [-0.757, 4.457, 17.031], [-5.355, 3.566, 17.129], [3.862, 5.308, 17.107], [-1.282, 7.135, 17.2], [1.817, 3.567, 17.129], [-2.81, 2.696, 17.147], [1.269, 6.3, 17.115], [-3.322, 5.361, 17.059], [-0.264, 1.847, 17.11], [-2.338, 6.229, 19.439], [0.739, 2.696, 19.415], [-3.869, 1.804, 19.43], [0.26, 5.349, 19.433], [-4.358, 4.465, 19.456], [-1.281, 0.912, 19.419], [2.856, 4.458, 19.423], [-1.767, 3.581, 19.429], [-6.373, 2.691, 19.439], [0.492, 4.004, 21.741], [-4.126, 3.125, 21.757], [5.104, 4.902, 21.738], [0.029, 6.696, 21.741], [3.104, 3.145, 21.753], [-1.513, 2.251, 21.746], [2.558, 5.789, 21.737], [-2.044, 4.91, 21.767], [1.028, 1.36, 21.732], [-0.756, 4.424, 24.059], [-5.405, 3.534, 24.067], [3.852, 5.334, 24.088], [-1.271, 7.124, 23.991], [1.796, 3.579, 24.02], [-2.825, 2.691, 24.032], [1.286, 6.28, 24.06], [-3.337, 5.395, 24.062], [-0.249, 1.814, 24.08]]}}], "notes_on_the_results": {"notes": ["the search could add or remove atoms at the chemical potentials given, as if from a reservoir, and the interface energy includes what that gained; had the two crystals been their only source, with pure elements left over, the same cells would give 2.38 J/m², or less if those elements reacted in turn"]}, "run_times": ["structure search with the learned potential PET-MAD, 2 runs (196 atoms): 849 to 878 s each on 16 vCPUs (AMD EPYC).", "r²SCAN relaxation in our DFT code, 2 runs (196 atoms): 418 to 458 s each on 16 vCPUs (AMD EPYC).", "r²SCAN single point in our DFT code (196 atoms): 1,066 s on 16 vCPUs (AMD EPYC).", "r²SCAN single point in our DFT code (196 atoms): 223 s on 16 vCPUs (AMD EPYC)."]}